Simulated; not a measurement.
{"formula": "MgBeSe2", "space_group": "Cm", "property": "Seebeck coefficient against doping and temperature", "of": {"carriers": "holes"}, "method": {"name": "Boltzmann equation at a constant relaxation time, on r²SCAN's bands with spin–orbit coupling", "program": "The DFT code and BoltzTraP2 26.3.1", "known_error": "In our only tests with gaps over 1 eV in r²SCAN, on three oxides and TiCoSb, whose gaps reach 2.2 eV, it fell short of all 14 measured coefficients, typically by a third."}, "notes": ["BoltzTraP2 interpolated the bands from 440 k-points that symmetry leaves distinct, and misses further points near the edges by about 1 meV.", "Each mass is that of one parabolic band with as many holes and the same conductivity or Seebeck coefficient.", "The values without an axis are for grains of all orientations side by side. In so low a symmetry the axes are the conductivity's principal ones, which are found anew at each doping and temperature.", "While one sign of carrier conducts, the coefficient depends on how the relaxation time changes with energy, and not on its length. The second set of values has scattering in proportion to the density of states, which in doped crystals missed measurements by more, nearly always falling short, and sometimes had the wrong sign.", "Doping only moves the Fermi level in the static crystal's bands, which is crude at 10²¹ per cm³. Phonon drag and polarons are left out, and whether the crystal can be so doped or so heated isn't calculated.", "The remaining notes are on the crystal's structure and ground state.", "The gap in r²SCAN is typically 20 to 30% too narrow, by our tests."], "caution": "Some of these results are doubtful; see the notes after them.", "values": {"net_doping_per_cm3": [1e+18, 1e+19, 1e+20, 1e+21], "seebeck_coefficient_microvolt_per_K": {"300 K": [497, 304, 141, 59], "600 K": [625, 428, 243, 106], "900 K": [701, 503, 311, 148]}, "seebeck_coefficient_with_scattering_by_density_of_states_microvolt_per_K": {"300 K": [412, 221, 68, 14], "600 K": [526, 330, 148, 38], "900 K": [599, 402, 212, 69]}, "seebeck_coefficient_by_axis_microvolt_per_K": {"best conducting": {"300 K": [496, 302, 137, 59], "600 K": [620, 423, 238, 104], "900 K": [696, 498, 306, 144]}, "second": {"300 K": [501, 308, 148, 46], "600 K": [623, 426, 239, 87], "900 K": [687, 490, 296, 134]}, "third": {"300 K": [499, 308, 163, 82], "600 K": [674, 477, 295, 144], "900 K": [762, 564, 370, 185]}}, "conductivity_over_relaxation_time_1e18_per_ohm_m_s": {"300 K": [0.038, 0.37, 3.2, 21], "600 K": [0.028, 0.28, 2.6, 20], "900 K": [0.023, 0.23, 2.2, 18]}, "conductivity_over_relaxation_time_by_axis_1e18_per_ohm_m_s": {"best conducting": {"300 K": [0.083, 0.81, 7.0, 43], "600 K": [0.06, 0.6, 5.6, 40], "900 K": [0.047, 0.47, 4.6, 37]}, "second": {"300 K": [0.022, 0.22, 1.9, 13], "600 K": [0.017, 0.17, 1.6, 11], "900 K": [0.013, 0.13, 1.3, 9.8]}, "third": {"300 K": [0.0076, 0.074, 0.64, 7.5], "600 K": [0.007, 0.07, 0.69, 7.5], "900 K": [0.0074, 0.074, 0.74, 7.7]}}, "fermi_level_below_the_valence_band_top_eV": {"300 K": [-0.08, -0.02, 0.06, 0.22], "600 K": [-0.24, -0.12, 0.01, 0.2], "900 K": [-0.42, -0.25, -0.06, 0.17]}, "conductivity_mass_in_electron_masses": {"300 K": [0.75, 0.77, 0.89, 1.3], "600 K": [1.0, 1.0, 1.1, 1.4], "900 K": [1.2, 1.2, 1.3, 1.6]}, "seebeck_mass_in_electron_masses": {"300 K": [1.0, 1.0, 1.2, 2.0], "600 K": [1.4, 1.4, 1.5, 1.9], "900 K": [1.7, 1.7, 1.7, 2.0]}, "highest_power_factor_over_relaxation_time_1e10_W_per_m_K2_s": {"300 K": 7.8, "600 K": 22, "900 K": 39}, "doping_at_that_power_factor_per_cm3": {"300 K": 7e+20, "600 K": 7e+20, "900 K": 1e+21}, "seebeck_coefficient_at_that_power_factor_microvolt_per_K": {"300 K": 68, "600 K": 123, "900 K": 148}, "with_a_coefficient_of_at_least_100_microvolt_per_K": {"highest_power_factor_over_relaxation_time_1e10_W_per_m_K2_s": {"300 K": 6.8}, "doping_at_that_power_factor_per_cm3": {"300 K": 2e+20}, "seebeck_coefficient_at_that_power_factor_microvolt_per_K": {"300 K": 100}}, "gap_of_these_bands_eV": 3.25}, "structure": {"cell": {"a": 12.912, "b": 3.875, "c": 6.926, "beta": 99.02}, "sites": [["Mg", "2a", 0, 0, 0], ["Mg", "2a", 0.241, 0, 0.7266], ["Be", "2a", 0.4894, 0, 0.4793], ["Be", "2a", 0.748, 0, 0.2476], ["Se", "2a", 0.2002, 0, 0.0782], ["Se", "2a", 0.4404, 0, 0.7742], ["Se", "2a", 0.6658, 0, 0.5121], ["Se", "2a", 0.9247, 0, 0.323]], "relaxed_in": "r²SCAN", "starting_structure": "a calculated one from the Alexandria database"}, "ground_state": {"method": "r²SCAN", "program": "dft", "energy_above_hull_meV_per_atom": 60, "magnetic_order": "none"}, "notes_on_the_results": {"notes": ["The bands have a gap of 3.25 eV, against a gap of 3.33 eV without spin–orbit coupling.", "Within 0.3 eV of their top, the valence bands have maxima at Γ (one valley) and at Γ (one valley, 0.15 eV lower).", "The highest power factor is sought among the dopings of 10¹⁷ to 10²¹ per cm³ that give the coefficient the carriers' own sign, and leave the Fermi level within 0.5 eV of the gap. At 900 K it is still rising at one of those limits. At 300 K its coefficient is under 100 μV/K in size, so the carriers' own conduction of heat would leave a poor thermoelectric."]}, "run_times": {"this_property": ["r²SCAN+SOC single point with band energies, 3 runs (8 atoms, 60 k-points): from 16 s (bands at 69 k-points) to 48 s (bands at 213 k-points) on 16 vCPUs (AMD EPYC), summing to 95 s.", "BoltzTraP2, band interpolation and Boltzmann transport (8 atoms, 18 bands, 440 irreducible k-points): 9 s on 4 vCPUs (AMD EPYC).", "BoltzTraP2, band interpolation and search for valleys (8 atoms, 18 bands, 440 irreducible k-points): 5 s on 4 vCPUs (AMD EPYC).", "Together these used 26 vCPU-minutes."]}}